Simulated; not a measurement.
{"material": "La3Pt2", "space_group": "R-3 (148)", "method": "Plane-wave PAW DFT in our DFT code, on a perfect, fully ordered crystal, which may really be disordered, or stable only at another pressure or temperature. The main method, r²SCAN, relaxed it at 0 K within its space group, and searched its primitive cell for a lower electronic or magnetic state. Its Fermi surface is in r²SCAN, PBEsol, LAK (the meta-GGA of Lebeda, Aschebrock and Kümmel), HSE06 and r²SCAN with spin–orbit coupling, all from that structure and any moments, with no further search. Spin–orbit coupling is left out unless it's named. The interpolated bands were cut into sheets at a row of energies, for a thermal mean at 295 K, and Chambers's formula was summed over the electrons' semiclassical orbits on them, without magnetic breakdown. Except in any section on phonons, the scattering isn't calculated. Every state is assumed to have either the same mean free path λ or the same relaxation time, whose size then cancels from the weak-field Hall coefficient. In r²SCAN, PBEsol, LAK, HSE06 and r²SCAN with spin–orbit coupling the sheets are the program's coarser ones, since the run with the usual ones failed. The Hall tensors for assumed scattering in r²SCAN, PBEsol, LAK, HSE06 and r²SCAN with spin–orbit coupling, at 295 K, and any bands' parts of them, come instead from further runs, in which our own code summed the weak-field limit of Chambers's formula over the sheets' triangles, with no orbits. Those sheets were cut at the usual accuracy, though in HSE06 and r²SCAN with spin–orbit coupling without the program's optional refinement.", "definitions": "The Hall tensor R is that of E = (R B) × J, and is negative for electrons. Its mean is a third of its trace. The Hall density is 1/|eR|, from that mean, and counts the carriers only for a single round pocket. ρλ is the resistivity times an equal path, and its mean is that of the mean conductivity. The Hall mobility is the size of the mean R over the mean resistivity, so in an anisotropic metal it mixes directions. It's left out where the anisotropy is extreme, or puts it above the mobility for every choice of axes. The ballistic conductance is per area of the named plane. x lies along a, y in the plane of a and b, and z at right angles to both.", "tests": "Our tests, as shares of a Hall tensor's largest component (or of 0.5e-10 m³/C, if that is more), for assumed scattering: in the main method, finer meshes and sheets moved about 4,000 metals' tensors at 0 K by a median 0.3%, about one in 100 by over 10%, and the worst by 56%. Our own sum over the triangles stands in for the orbits where the usual sheets failed, where ρλ differs over tenfold between directions, or where the tensors at 0 and 295 K lie very far apart. In PBEsol, VASP with BoltzTraP2 repeated 131 cells of up to 8 atoms within a median 2.5% for equal paths and 5% for equal times, though a tenth were over about 20% off, and the worst 73%. The finer settings moved the mean transverse magnetoresistance at 100 T nm by a median 0.3% of itself and up to 20%, where it's over 0.001%. HSE06's k-mesh is twice as coarse as the others', and neither it nor the phonons' meshes were tested.", "lab_check": "Our Hall coefficients missed their lab check, which was fixed beforehand for equal paths. In 15 nonmagnetic compounds at room temperature, two of them silicides and none an aluminide, the main method's differed from the measured ones by a median 59%, with one sign wrong, and 5 of 14 elements' signs were wrong too. For equal times the compounds' differed by 57%, with no sign wrong. With the phonons' own scattering they differed by 39%, with no sign wrong, in the 14 that gave a value. Most of the measurements are of films or were read off figures, and three doubtful ones were left out. Other studies of three of our worst misses, which we looked for only afterwards, differ from those used by up to tenfold and lie nearer to ours, so these figures may overstate our errors up to twofold.", "series": ["The La–Pt system: Hall coefficients", "Crystals in R-3 with 1+2+6 La and 6 X in the primitive cell: Hall coefficients"], "doubts": ["Some of these results are doubtful; see the notes after them."], "with_the_phonons'_scattering": "Its phonons weren't calculated, so its stability is unchecked too.", "Hall_coefficient_at_295_K_for_assumed_scattering_1e-10_m3_C": {"r²SCAN": {"equal_mean_free_paths": {"field along a": -1.84, "field along c": 2.12, "mean": -0.52}, "equal_relaxation_times": {"field along a": 0.058, "field along c": 5.45, "mean": 1.85}}, "PBEsol": {"equal_mean_free_paths": {"field along a": -3.16, "field along c": 1.51, "mean": -1.6}, "equal_relaxation_times": {"field along a": -1.2, "field along c": 6.19, "mean": 1.26}}, "LAK": {"equal_mean_free_paths": {"field along a": -0.999, "field along c": 3.34, "mean": 0.447}, "equal_relaxation_times": {"field along a": 0.356, "field along c": 5.07, "mean": 1.93}}, "HSE06": {"equal_mean_free_paths": {"field along a": -4.96, "field along c": 0.111, "mean": -3.27}, "equal_relaxation_times": {"field along a": -5.01, "field along c": 2.53, "mean": -2.5}}, "r²SCAN with spin–orbit coupling": {"equal_mean_free_paths": {"field along a": -8.38, "field along c": 1.22, "mean": -5.18}, "equal_relaxation_times": {"field along a": -7.54, "field along c": 5.71, "mean": -3.12}}}, "its_mean_for_equal_paths": {"sign": "The methods disagree on its sign.", "range_across_methods_1e-10_m3_C": 5.63, "as_percent_of_their_mean_size": 260.0, "equal_times_give_the_opposite_sign_in": ["r²SCAN", "PBEsol"]}, "from_that_mean": {"LAK": {"sign": "as of holes", "Hall_density_1e22_per_cm3": 14.0, "Hall_density_per_atom": 3.91, "Hall_mobility_for_each_nm_of_path_cm2_V_s": 0.164}, "HSE06": {"sign": "as of electrons", "Hall_density_1e22_per_cm3": 1.91, "Hall_density_per_atom": 0.533, "Hall_mobility_for_each_nm_of_path_cm2_V_s": 1.13}, "r²SCAN with spin–orbit coupling": {"sign": "as of electrons", "Hall_density_1e22_per_cm3": 1.21, "Hall_density_per_atom": 0.337, "Hall_mobility_for_each_nm_of_path_cm2_V_s": 1.44}}, "by_band_in_r²SCAN_for_equal_paths": {"about": "The bands near the Fermi level, upwards in energy, but for those with next to no part. Two that a screw axis sticks together on a face of the zone count as one.", "bands": [{"percent_of_the_conductivity": 0.1, "part_of_the_mean_Hall_coefficient_1e-10_m3_C": 0.126}, {"percent_of_the_conductivity": 13.5, "part_of_the_mean_Hall_coefficient_1e-10_m3_C": 6.83}, {"percent_of_the_conductivity": 70.4, "part_of_the_mean_Hall_coefficient_1e-10_m3_C": -2.6}, {"percent_of_the_conductivity": 15.5, "part_of_the_mean_Hall_coefficient_1e-10_m3_C": -4.42}, {"percent_of_the_conductivity": 0.5, "part_of_the_mean_Hall_coefficient_1e-10_m3_C": -0.458}]}, "magnetoresistance": {"about": "The rise of the resistivity in a field, in % and to no finer than 0.001, for equal paths. It depends only on the field times the path. A mean is over fields and currents along x, y and z. These values have no lab check.", "transverse_mean": {"r²SCAN": {"100 T nm": 6.7, "1000 T nm": 130.0}, "PBEsol": {"100 T nm": 7.0, "1000 T nm": 140.0}, "LAK": {"100 T nm": 6.6, "1000 T nm": 130.0}, "HSE06": {"100 T nm": 6.5, "1000 T nm": 130.0}, "r²SCAN with spin–orbit coupling": {"100 T nm": 5.6, "1000 T nm": 120.0}}, "longitudinal_mean": {"r²SCAN": {"100 T nm": 4.0, "1000 T nm": 62.0}, "PBEsol": {"100 T nm": 4.2, "1000 T nm": 64.0}, "LAK": {"100 T nm": 3.9, "1000 T nm": 61.0}, "HSE06": {"100 T nm": 3.7, "1000 T nm": 59.0}, "r²SCAN with spin–orbit coupling": {"100 T nm": 3.0, "1000 T nm": 52.0}}, "in_r²SCAN_at_100_T_nm": {"field along x": {"current along x": 4.1, "current along y": 7.3, "current along z": 6.8}, "field along y": {"current along x": 7.3, "current along y": 4.1, "current along z": 6.8}, "field along z": {"current along x": 6.0, "current along y": 6.0, "current along z": 3.6}}}, "Fermi_surface": {"r²SCAN": {"rho_lambda_1e-16_ohm_m2": {"along a": 27.7, "along c": 26.0, "mean": 27.1}, "mean_speed_1e5_m_s": 2.53, "ballistic_conductance_1e15_S_m2": {"(0001)": 0.287, "(10-10)": 0.273, "(11-20)": 0.275, "(10-11)": 0.273}}, "PBEsol": {"rho_lambda_1e-16_ohm_m2": {"along a": 27.1, "along c": 26.5, "mean": 26.9}, "mean_speed_1e5_m_s": 2.28, "ballistic_conductance_1e15_S_m2": {"(0001)": 0.285, "(10-10)": 0.278, "(11-20)": 0.279, "(10-11)": 0.277}}, "LAK": {"rho_lambda_1e-16_ohm_m2": {"along a": 27.7, "along c": 26.5, "mean": 27.3}, "mean_speed_1e5_m_s": 2.58, "ballistic_conductance_1e15_S_m2": {"(0001)": 0.281, "(10-10)": 0.272, "(11-20)": 0.273, "(10-11)": 0.272}}, "HSE06": {"rho_lambda_1e-16_ohm_m2": {"along a": 29.6, "along c": 27.5, "mean": 28.8}, "mean_speed_1e5_m_s": 2.87, "ballistic_conductance_1e15_S_m2": {"(0001)": 0.269, "(10-10)": 0.254, "(11-20)": 0.257, "(10-11)": 0.257}}, "r²SCAN with spin–orbit coupling": {"rho_lambda_1e-16_ohm_m2": {"along a": 37.9, "along c": 32.7, "mean": 36.0}, "mean_speed_1e5_m_s": 1.7, "ballistic_conductance_1e15_S_m2": {"(0001)": 0.22, "(10-10)": 0.2, "(11-20)": 0.202, "(10-11)": 0.205}}}, "at_0_K": {"Hall_coefficient_1e-10_m3_C": {"r²SCAN": {"equal_mean_free_paths": {"field along a": -2.6, "field along c": 1.79, "mean": -1.13}, "equal_relaxation_times": {"field along a": -3.4, "field along c": 4.41, "mean": -0.801}}}, "largest_change_of_a_component_with_finer_meshes_and_sheets_in_r²SCAN": {"equal_mean_free_paths": {"1e-10_m3_C": 0.014, "percent_of_the_largest_component": 0.5}, "equal_relaxation_times": {"1e-10_m3_C": 0.007, "percent_of_the_largest_component": 0.2}}}, "copper_calculated_likewise": {"Hall_coefficient_at_295_K_1e-10_m3_C": {"with_the_phonons'_scattering": {"r²SCAN": -0.399, "PBEsol": -0.389, "RPBE": -0.477}, "equal_mean_free_paths": {"r²SCAN": -0.357, "PBEsol": -0.358, "LAK": -0.35, "HSE06": -0.375}, "equal_relaxation_times": {"r²SCAN": -0.452, "PBEsol": -0.453, "LAK": -0.444, "HSE06": -0.472}}, "transverse_magnetoresistance_at_100_T_nm_percent": {"r²SCAN": 0.027, "PBEsol": 0.027, "LAK": 0.027, "HSE06": 0.028}}, "structure_in_r²SCAN": {"conventional_cell": {"lengths_A": [9.1253, 9.1253, 17.4535], "angles_deg": [90.0, 90.0, 120.0]}, "primitive_vectors_A": [[4.5626, 2.6342, 5.8178], [-4.5626, 2.6342, 5.8178], [0.0, -5.2685, 5.8178]], "fractional_sites": [["La", 0.0, 0.0, 0.0], ["La", 0.199, 0.199, 0.199], ["La", 0.801, 0.801, 0.801], ["La", 0.606, 0.8391, 0.3287], ["La", 0.3287, 0.606, 0.8391], ["La", 0.8391, 0.3287, 0.606], ["La", 0.394, 0.1609, 0.6713], ["La", 0.6713, 0.394, 0.1609], ["La", 0.1609, 0.6713, 0.394], ["Pt", 0.5886, 0.1684, 0.9578], ["Pt", 0.9578, 0.5886, 0.1684], ["Pt", 0.1684, 0.9578, 0.5886], ["Pt", 0.4114, 0.8316, 0.0422], ["Pt", 0.0422, 0.4114, 0.8316], ["Pt", 0.8316, 0.0422, 0.4114]]}, "notes_on_the_results": {"doubts": ["In HSE06 the program warned of a possible lower state, with a gap or unpaired spins, though true metals can get that warning too. None was searched for.", "The mean Hall coefficient's sign depends on the scattering: r²SCAN's for equal paths is the opposite of that for equal times, and so may be wrong.", "In r²SCAN its bands' parts of the mean Hall coefficient for equal paths nearly cancel, so unequal scattering could change even its sign."]}, "run_times": ["r²SCAN relaxation of the crystal, with a search for lower electronic states, in our DFT code (15 atoms): 1,629 s on 32 vCPUs (Intel Xeon).", "r²SCAN Fermi sheets at 295 K, with their orbits in a magnetic field, in our DFT code, in which at least one calculation stopped for want of memory: 381 s on 16 vCPUs (AMD EPYC).", "r²SCAN Fermi sheets at 295 K, with their orbits in a magnetic field, in our DFT code (15 atoms): 306 s on 16 vCPUs (AMD EPYC).", "r²SCAN Fermi sheets at 0 K, with their orbits in a magnetic field, in our DFT code, 2 runs (15 atoms): 472 to 690 s each on 16 vCPUs (AMD EPYC, Intel Xeon).", "PBEsol Fermi sheets at 295 K, with their orbits in a magnetic field, in our DFT code, in which at least one calculation stopped for want of memory: 747 s on 16 vCPUs (Intel Xeon).", "PBEsol Fermi sheets at 295 K, with their orbits in a magnetic field, in our DFT code (15 atoms): 1,048 s on 16 vCPUs (Intel Xeon).", "LAK Fermi sheets at 295 K, with their orbits in a magnetic field, in our DFT code, in which at least one calculation stopped for want of memory: 696 s on 16 vCPUs (AMD EPYC 9755).", "LAK Fermi sheets at 295 K, with their orbits in a magnetic field, in our DFT code (15 atoms): 198 s on 16 vCPUs (AMD EPYC).", "HSE06 Fermi sheets at 295 K, with their orbits in a magnetic field, in our DFT code, in which at least one calculation stopped for want of memory: 614 s on 16 vCPUs (Intel Xeon).", "HSE06 Fermi sheets at 295 K, with their orbits in a magnetic field, in our DFT code (15 atoms): 211 s on 16 vCPUs (Intel Xeon).", "r²SCAN with spin–orbit coupling Fermi sheets at 295 K, with their orbits in a magnetic field, in our DFT code, in which at least one calculation stopped for want of memory: 2,078 s on 16 vCPUs (Intel Xeon).", "r²SCAN with spin–orbit coupling Fermi sheets at 295 K, with their orbits in a magnetic field, in our DFT code (15 atoms): 245 s on 16 vCPUs (AMD EPYC).", "r²SCAN Fermi sheets at 295 K, for the sum over their triangles, in our DFT code, in which at least one calculation stopped for want of memory: 306 s on 16 vCPUs (Intel Xeon).", "r²SCAN Fermi sheets at 295 K, for the sum over their triangles, in our DFT code (15 atoms): 2,201 s on 32 vCPUs (Intel Xeon).", "PBEsol Fermi sheets at 295 K, for the sum over their triangles, in our DFT code, in which at least one calculation stopped for want of memory, 2 runs: 277 to 730 s each on 16 vCPUs (AMD EPYC, Intel Xeon).", "PBEsol Fermi sheets at 295 K, for the sum over their triangles, in our DFT code, 2 runs (15 atoms): 310 to 1,834 s each on 32 vCPUs (AMD EPYC, Intel Xeon).", "LAK Fermi sheets at 295 K, for the sum over their triangles, in our DFT code, in which at least one calculation stopped for want of memory, 2 runs: 203 to 336 s each on 16 vCPUs (AMD EPYC, Intel Xeon).", "LAK Fermi sheets at 295 K, for the sum over their triangles, in our DFT code, 2 runs (15 atoms): 208 to 1,417 s each on 32 vCPUs (AMD EPYC, Intel Xeon).", "HSE06 Fermi sheets at 295 K, for the sum over their triangles, in our DFT code, in which at least one calculation stopped for want of memory: 490 s on 16 vCPUs (Intel Xeon).", "HSE06 Fermi sheets at 295 K, for the sum over their triangles, in our DFT code (15 atoms): 163 s on 32 vCPUs (AMD EPYC).", "r²SCAN with spin–orbit coupling Fermi sheets at 295 K, for the sum over their triangles, in our DFT code, in which at least one calculation stopped for want of memory: 1,069 s on 16 vCPUs (Intel Xeon).", "r²SCAN with spin–orbit coupling Fermi sheets at 295 K, for the sum over their triangles, in our DFT code (15 atoms): 775 s on 32 vCPUs (Intel Xeon)."]}